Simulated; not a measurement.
{"formula": "Cs3Pr2SmTe6", "space_group": "C2/m", "property": "band gap", "method": {"name": "HSE06, without phonons or spin–orbit coupling, but for the values that name the coupling", "program": "our DFT code", "known_error": "In our tests on six semiconductors with 4f electrons in the core, HSE06's gap was narrower than the measured one, mostly an edge of absorption, by 0.35 eV on average and by up to 0.6."}, "notes": ["HSE06's band edges were sought on its k-mesh, at points where the ground state's bands lie at or near their edges, and where its own levels pointed to a narrower gap. So a place that symmetry doesn't fix is usually taken from those bands, and is only rough.", "Real 4f levels can lie within the gap, and absorb light below it.", "Coordinates of k are in the reciprocal axes of the conventional cell.", "The remaining notes are on the crystal's structure and ground state.", "Pr and Sm are calculated as trivalent, with their 4f electrons held in the core, so those moments and levels are left out. Their PAW files are pslibrary's, regenerated with an added f projector that was set by agreement with VASP.", "Sm's empty 4f level may really lie below the conduction band, and narrow the gap.", "The ground state's values with spin–orbit coupling are our DFT code's without it, plus the changes that VASP finds in r²SCAN, since our DFT code can't add it with our PAW files that hold 4f electrons in the core."], "caution": "The crystal's structure or ground state is in some doubt; see the notes after the results.", "structure": {"cell": {"a": 8.015, "b": 13.883, "c": 9.275, "beta": 106.74}, "sites": [["Cs", "2a", 0, 0, 0], ["Cs", "4g", 0, 0.3316, 0], ["Pr", "4h", 0, 0.1665, 0.5], ["Sm", "2d", 0, 0.5, 0.5], ["Te", "4i", 0.2376, 0, 0.6979], ["Te", "8j", 0.2299, 0.3357, 0.6971]], "relaxed_in": "r²SCAN+rVV10", "starting_structure": "a calculated one from the Alexandria database"}, "values": {"band_gap_eV": 1.89, "gap_type": "indirect", "valence_top_at": "Γ", "conduction_bottom_at": "zone-boundary point k = (0, 1, 0)", "least_direct_gap_eV": 2.42, "least_direct_gap_at": "near k = (0.5, 0.33, −0.45)", "band_gap_with_spin_orbit_eV": 1.6, "least_direct_gap_with_spin_orbit_eV": 2.3}, "ground_state": {"method": "r²SCAN+rVV10", "program": "our DFT code", "energy_above_hull_meV_per_atom": 1, "band_gap_eV": 1.51, "band_gap_with_spin_orbit_eV": 1.22, "magnetic_order_without_4f_moments": "none"}, "notes_on_the_results": {"notes": ["The gap with spin–orbit coupling is HSE06's, less the 0.29 eV that the coupling takes from the gap in VASP's r²SCAN on this structure. That is only an estimate, and may be too wide, since VASP's band edges weren't searched for. The least direct gap with it is estimated in the same way. The coupling can't be added in our DFT code, since our PAW files with 4f electrons in the core are only scalar-relativistic.", "The remaining notes are on the crystal's structure and ground state.", "The ground state's band edges weren't searched for again with spin–orbit coupling, so its gap with that may be too wide."]}, "run_times": {"this_property": ["Our DFT code, HSE06 single point with band energies (12 atoms, 3×3×3 k-mesh, bands at 7 k-points): 4.6 min on 16 vCPUs (Intel Xeon)."]}}